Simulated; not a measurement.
{"material": "amorphous LaPO₄ on Ge", "family": "amorphous insulators on silicon, germanium and other cubic channels", "design": {"channel": "Ge", "host": "La", "guest": "P", "share": 0.5, "nitrogen": 0}, "what": "one periodic stack of amorphous LaPO₄ and Ge(001), with two interfaces", "formula": "La21Ge88O100P21", "method": "A stack is periodic, with two abrupt interfaces on Ge(001), and has no native oxide, interlayer, hydrogen or fixed charge. The insulator has just enough extra anions to take the electrons of the faces' cut bonds. The insulator was melted and quenched between the faces by the learned potential PET-MAD, with every mass set to 25 u, under restraints that keep the channel whole, its back bonds free of anions, the anions apart and the film unpolarised. Then r²SCAN relaxed it for up to about eight steps at one k-point, with the channel's inner planes held, and lined up the two sides by the potentials at their atoms. The insulator's edges are medians over 6 cells of the glass alone, which PET-MAD quenched and r²SCAN relaxed. They are from PBE0 with 1/ε∞ of exact exchange, in one snapshot of PET-MAD's zero-point and 300 K vibrations. The channel's edges are HSE06's at r²SCAN's lattice, with the valence edge raised as spin–orbit coupling raises r²SCAN's. The code is our DFT code, but for the channel's lattice and spin–orbit shift and the glass's ε∞, which are VASP's.", "check_against_measurements": {"summary": "This method failed its check, against internal photoemission from one group on 12 channels and photoemission from seven groups on silicon. Between channels, a change in the insulator's conduction edge over the channel's valence edge was 0.68 eV off (root mean square), where 0.5 was allowed and predicting no change gives 0.70. A change of insulator was 0.69 eV off for electrons, against 0.64, and 0.87 for holes, against 0.92. Without silica, both were about twice as far off as predicting no change. Against internal photoemission, the conduction edges of insulators other than silica lay 0.5 eV too low on silicon, on average, and 0.5 eV too high on germanium. Barriers for holes were 0.7 eV too high on average, and Al₂O₃'s and HfO₂'s on silicon 0.9 to 2.3 eV too high. Nine of the alloy channels weren't compared, SiGe among them. The channel's gap, which the barrier for electrons subtracts, is unchecked, as are the density, the permittivity and the bonds.", "properties": {}}, "caveats": ["The potential feels no long-range field, and it sets where the ions near the interface end up, and so the interface's dipole. Melting eight pairs again in r²SCAN moved their mean barriers by up to 0.7 eV, and the standard errors leave that out.", "A stack has a gap if r²SCAN gives it over 0.3 eV at its one k-point. The others are averaged in, and the mean is unsound if they are the majority.", "By our own rule, a cell is partly crystallised if its cations' strongest Bragg peak is over half a perfect crystal's. Glassy ones have 0.15 to 0.4 of it, and some lie between.", "The hybrid's gaps of these glasses can miss those of real films by about 2 eV either way. Silica's is 9.9 eV against a measured 8.9 (Afanas'ev and Stesmans, 2000)."], "against_photoemission": "This very pair wasn't compared. In the check's Hf₂La₂O₇ on Ge, the insulator's conduction edge over the channel's valence edge is 0.71 eV above one group's measured value, and the barrier for holes is 0.65 eV below what follows from that group's gap of the insulator. This design may miss by another amount.", "this_stack": {"electron_barrier_ev": 3.958, "hole_barrier_ev": 2.921, "r2scan_gap_at_one_k_point_ev": 0.818}, "mean_of_all_stacks": {"electron_barrier_ev": 3.884, "hole_barrier_ev": 2.993, "percent_with_a_gap": 90.0}, "partly_crystallised": false, "strongest_bragg_peak_of_the_cations": 0.191, "mean_atom_of_the_channel_faces": {"bonds_to_insulator_anions": 2.0, "bonds_to_insulator_cations": 0.0, "bonds_along_the_face": 0.0, "share_with_under_four_bonds": 0.0}, "largest_force_left_ev_angstrom": 0.255, "quench_ps": 14.4, "structure_from_learned_potential": {"lattice_angstrom": [[11.361, 0.0, 0.0], [0.0, 11.361, 0.0], [0.0, 0.0, 32.858]], "sites_fractional": [["Ge", 0.0214, 0.0157, 0.4381], ["Ge", 0.2391, 0.2196, 0.4415], ["Ge", 0.0237, 0.519, 0.4247], ["Ge", 0.2272, 0.7172, 0.4326], ["Ge", 0.5311, 0.0331, 0.4381], ["Ge", 0.7397, 0.2515, 0.4374], ["Ge", 0.5269, 0.5277, 0.434], ["Ge", 0.7275, 0.7431, 0.4297], ["Ge", 0.1388, 0.3654, 0.3918], ["Ge", 0.3794, 0.1248, 0.3938], ["Ge", 0.1278, 0.8738, 0.3928], ["Ge", 0.3743, 0.6192, 0.3898], ["Ge", 0.6334, 0.3863, 0.3903], ["Ge", 0.8783, 0.1277, 0.3947], ["Ge", 0.6229, 0.8881, 0.3891], ["Ge", 0.8764, 0.6328, 0.388], ["Ge", 0.0014, 0.2513, 0.3485], ["Ge", 0.2537, 0.0001, 0.3487], ["Ge", 0.002, 0.7584, 0.3464], ["Ge", 0.2533, 0.4951, 0.3463], ["Ge", 0.5009, 0.2546, 0.3488], ["Ge", 0.7551, 0.0051, 0.3473], ["Ge", 0.4972, 0.7532, 0.3475], ["Ge", 0.755, 0.5038, 0.3454], ["Ge", 0.125, 0.125, 0.3025], ["Ge", 0.375, 0.375, 0.3025], ["Ge", 0.125, 0.625, 0.3025], ["Ge", 0.375, 0.875, 0.3025], ["Ge", 0.625, 0.125, 0.3025], ["Ge", 0.875, 0.375, 0.3025], ["Ge", 0.625, 0.625, 0.3025], ["Ge", 0.875, 0.875, 0.3025], ["Ge", 0.0, 0.0, 0.2593], ["Ge", 0.25, 0.25, 0.2593], ["Ge", 0.0, 0.5, 0.2593], ["Ge", 0.25, 0.75, 0.2593], ["Ge", 0.5, 0.0, 0.2593], ["Ge", 0.75, 0.25, 0.2593], ["Ge", 0.5, 0.5, 0.2593], ["Ge", 0.75, 0.75, 0.2593], ["Ge", 0.125, 0.375, 0.2161], ["Ge", 0.375, 0.125, 0.2161], ["Ge", 0.125, 0.875, 0.2161], ["Ge", 0.375, 0.625, 0.2161], ["Ge", 0.625, 0.375, 0.2161], ["Ge", 0.875, 0.125, 0.2161], ["Ge", 0.625, 0.875, 0.2161], ["Ge", 0.875, 0.625, 0.2161], ["Ge", 0.0, 0.25, 0.1729], ["Ge", 0.25, 0.0, 0.1729], ["Ge", 0.0, 0.75, 0.1729], ["Ge", 0.25, 0.5, 0.1729], ["Ge", 0.5, 0.25, 0.1729], ["Ge", 0.75, 0.0, 0.1729], ["Ge", 0.5, 0.75, 0.1729], ["Ge", 0.75, 0.5, 0.1729], ["Ge", 0.125, 0.125, 0.1297], ["Ge", 0.375, 0.375, 0.1297], ["Ge", 0.125, 0.625, 0.1297], ["Ge", 0.375, 0.875, 0.1297], ["Ge", 0.625, 0.125, 0.1297], ["Ge", 0.875, 0.375, 0.1297], ["Ge", 0.625, 0.625, 0.1297], ["Ge", 0.875, 0.875, 0.1297], ["Ge", 0.0044, 0.9976, 0.086], ["Ge", 0.2562, 0.2498, 0.0859], ["Ge", 0.0016, 0.4946, 0.0863], ["Ge", 0.2573, 0.7479, 0.0865], ["Ge", 0.5117, 0.991, 0.0864], ["Ge", 0.7535, 0.2456, 0.083], ["Ge", 0.5004, 0.4956, 0.0854], ["Ge", 0.7554, 0.7429, 0.0871], ["Ge", 0.1277, 0.3746, 0.0421], ["Ge", 0.3943, 0.1257, 0.047], ["Ge", 0.1418, 0.8794, 0.0444], ["Ge", 0.3783, 0.6243, 0.0418], ["Ge", 0.6265, 0.3748, 0.0412], ["Ge", 0.8785, 0.1091, 0.039], ["Ge", 0.6368, 0.8631, 0.0423], ["Ge", 0.8769, 0.6162, 0.0436], ["Ge", 0.0323, 0.2189, 0.0019], ["Ge", 0.2625, 0.0214, 0.0032], ["Ge", 0.0176, 0.7418, 0.0088], ["Ge", 0.22, 0.5333, 0.0002], ["Ge", 0.5064, 0.2438, 0.9977], ["Ge", 0.795, 0.941, 0.9968], ["Ge", 0.5196, 0.7313, 0.9979], ["Ge", 0.7296, 0.5191, 0.9988], ["O", 0.6177, 0.1634, 0.457], ["P", 0.4471, 0.1586, 0.5989], ["P", 0.9207, 0.7337, 0.7068], ["La", 0.0708, 0.2815, 0.8096], ["O", 0.5871, 0.7945, 0.6879], ["O", 0.2607, 0.8093, 0.8372], ["O", 0.7221, 0.1124, 0.8358], ["O", 0.0388, 0.1754, 0.7424], ["La", 0.4472, 0.3594, 0.8138], ["La", 0.93, 0.6372, 0.5793], ["O", 0.1821, 0.8077, 0.6803], ["O", 0.9119, 0.7737, 0.5268], ["O", 0.9119, 0.6574, 0.9074], ["O", 0.6209, 0.6822, 0.5447], ["O", 0.1544, 0.1296, 0.985], ["La", 0.6955, 0.6129, 0.6681], ["O", 0.0713, 0.5106, 0.8156], ["O", 0.9229, 0.434, 0.4554], ["O", 0.9923, 0.0743, 0.9242], ["O", 0.513, 0.8881, 0.7499], ["O", 0.3912, 0.7332, 0.7201], ["O", 0.7282, 0.9588, 0.9503], ["O", 0.4057, 0.9264, 0.6823], ["O", 0.704, 0.6571, 0.8835], ["O", 0.8626, 0.2592, 0.8039], ["O", 0.3014, 0.2569, 0.4888], ["P", 0.9562, 0.2018, 0.9141], ["O", 0.079, 0.288, 0.6809], ["O", 0.6544, 0.3071, 0.8174], ["La", 0.2957, 0.7122, 0.9066], ["O", 0.5642, 0.1887, 0.9522], ["O", 0.5182, 0.3405, 0.7395], ["La", 0.5397, 0.9837, 0.9262], ["O", 0.4914, 0.5237, 0.6945], ["P", 0.2042, 0.5277, 0.8074], ["O", 0.3635, 0.0557, 0.6025], ["La", 0.7222, 0.9289, 0.7292], ["O", 0.7401, 0.9211, 0.7975], ["O", 0.8667, 0.2691, 0.7022], ["O", 0.7698, 0.4459, 0.9551], ["O", 0.3064, 0.9946, 0.8011], ["O", 0.3284, 0.5042, 0.5653], ["O", 0.9216, 0.843, 0.98], ["O", 0.0805, 0.0809, 0.5703], ["O", 0.4662, 0.1476, 0.8075], ["O", 0.6965, 0.0423, 0.6723], ["La", 0.2955, 0.8653, 0.6207], ["P", 0.7103, 0.3793, 0.6077], ["O", 0.0097, 0.6612, 0.7315], ["O", 0.9912, 0.2779, 0.953], ["O", 0.1683, 0.8484, 0.9184], ["P", 0.0525, 0.9904, 0.604], ["O", 0.3163, 0.7285, 0.5607], ["O", 0.0434, 0.2424, 0.8808], ["O", 0.8007, 0.7088, 0.7295], ["O", 0.9048, 0.6926, 0.6631], ["La", 0.2084, 0.6211, 0.6985], ["O", 0.1252, 0.1176, 0.4596], ["La", 0.4319, 0.4406, 0.6246], ["O", 0.54, 0.8458, 0.5872], ["O", 0.3722, 0.3306, 0.9837], ["O", 0.4573, 0.7911, 0.9536], ["O", 0.8755, 0.6857, 0.8327], ["P", 0.3672, 0.3896, 0.9402], ["P", 0.6101, 0.7283, 0.5878], ["O", 0.1169, 0.6161, 0.4522], ["P", 0.2617, 0.6151, 0.5788], ["P", 0.8919, 0.3907, 0.4996], ["La", 0.517, 0.2901, 0.5159], ["La", 0.7222, 0.0078, 0.6014], ["La", 0.9729, 0.8634, 0.9056], ["O", 0.7675, 0.8351, 0.4723], ["O", 0.2792, 0.499, 0.9486], ["O", 0.9213, 0.9901, 0.6144], ["La", 0.6629, 0.23, 0.6896], ["O", 0.1357, 0.3395, 0.6099], ["O", 0.339, 0.016, 0.9565], ["O", 0.1262, 0.0257, 0.6426], ["O", 0.3094, 0.7683, 0.4723], ["O", 0.8671, 0.4929, 0.5271], ["O", 0.8379, 0.9483, 0.8646], ["La", 0.8692, 0.5492, 0.7795], ["O", 0.4841, 0.2161, 0.6394], ["O", 0.4862, 0.4384, 0.9296], ["O", 0.4896, 0.9755, 0.4842], ["O", 0.2858, 0.6292, 0.626], ["O", 0.5558, 0.1275, 0.5726], ["O", 0.265, 0.1892, 0.8343], ["La", 0.2101, 0.1041, 0.9081], ["La", 0.4208, 0.7304, 0.7928], ["P", 0.5397, 0.4735, 0.7343], ["O", 0.7744, 0.3161, 0.4889], ["O", 0.6089, 0.6581, 0.4519], ["O", 0.0633, 0.5009, 0.6584], ["P", 0.5946, 0.6328, 0.8539], ["O", 0.8302, 0.4887, 0.8605], ["O", 0.1344, 0.8839, 0.7785], ["P", 0.8399, 0.6194, 0.8713], ["O", 0.3824, 0.2608, 0.5744], ["O", 0.2791, 0.5609, 0.8449], ["O", 0.0027, 0.3908, 0.7458], ["O", 0.7885, 0.9594, 0.5334], ["P", 0.729, 0.9712, 0.8397], ["O", 0.5686, 0.5003, 0.856], ["O", 0.7075, 0.155, 0.7607], ["O", 0.7988, 0.4823, 0.6081], ["O", 0.4754, 0.5295, 0.7711], ["O", 0.8292, 0.2199, 0.9043], ["O", 0.4876, 0.7036, 0.8684], ["O", 0.9365, 0.8685, 0.7104], ["O", 0.5506, 0.6351, 0.6158], ["P", 0.1952, 0.913, 0.8178], ["O", 0.4964, 0.4519, 0.4784], ["P", 0.9894, 0.2816, 0.7182], ["O", 0.616, 0.938, 0.8615], ["P", 0.1337, 0.3896, 0.6523], ["O", 0.1246, 0.9845, 0.8482], ["La", 0.1214, 0.9692, 0.71], ["O", 0.2325, 0.6171, 0.7738], ["O", 0.639, 0.4087, 0.6485], ["O", 0.6746, 0.4978, 0.7354], ["P", 0.8574, 0.8786, 0.5058], ["O", 0.6161, 0.3867, 0.5739], ["O", 0.0982, 0.868, 0.5921], ["O", 0.3859, 0.042, 0.8709], ["O", 0.633, 0.6333, 0.982], ["O", 0.1224, 0.6474, 0.9808], ["La", 0.6813, 0.3648, 0.9027], ["La", 0.1636, 0.2468, 0.5474], ["O", 0.2457, 0.4022, 0.7936], ["P", 0.3623, 0.0957, 0.8287], ["O", 0.9878, 0.3093, 0.5148], ["La", 0.4695, 0.7891, 0.5103], ["O", 0.6255, 0.6723, 0.8112], ["O", 0.1297, 0.6045, 0.571], ["O", 0.7567, 0.2548, 0.6143], ["O", 0.259, 0.41, 0.6691], ["P", 0.4713, 0.8377, 0.708], ["O", 0.9563, 0.9503, 0.4829], ["P", 0.7372, 0.2106, 0.8017], ["O", 0.3139, 0.3062, 0.9095], ["O", 0.7331, 0.7542, 0.6071]]}, "structure_after_r2scan": {"lattice_angstrom": [[11.361, 0.0, 0.0], [0.0, 11.361, 0.0], [0.0, 0.0, 32.858]], "sites_fractional": [["Ge", 0.0119, 0.0044, 0.4366], ["Ge", 0.2303, 0.2092, 0.4378], ["Ge", 0.0214, 0.5217, 0.4248], ["Ge", 0.2275, 0.7187, 0.429], ["Ge", 0.5264, 0.0318, 0.4337], ["Ge", 0.7391, 0.2473, 0.4323], ["Ge", 0.5249, 0.5194, 0.4311], ["Ge", 0.7225, 0.7377, 0.4287], ["Ge", 0.1307, 0.3628, 0.3927], ["Ge", 0.3756, 0.1233, 0.3905], ["Ge", 0.1236, 0.8715, 0.3908], ["Ge", 0.3725, 0.6152, 0.3885], ["Ge", 0.6341, 0.3851, 0.3876], ["Ge", 0.8765, 0.1221, 0.3931], ["Ge", 0.6211, 0.882, 0.3879], ["Ge", 0.8759, 0.6328, 0.3875], ["Ge", 0.9991, 0.2487, 0.3476], ["Ge", 0.2504, 0.998, 0.3468], ["Ge", 0.9999, 0.7562, 0.3449], ["Ge", 0.249, 0.4911, 0.3459], ["Ge", 0.5005, 0.2539, 0.347], ["Ge", 0.7523, 0.0015, 0.3461], ["Ge", 0.4948, 0.7497, 0.3463], ["Ge", 0.756, 0.5044, 0.3441], ["Ge", 0.125, 0.125, 0.3025], ["Ge", 0.375, 0.375, 0.3025], ["Ge", 0.125, 0.625, 0.3025], ["Ge", 0.375, 0.875, 0.3025], ["Ge", 0.625, 0.125, 0.3025], ["Ge", 0.875, 0.375, 0.3025], ["Ge", 0.625, 0.625, 0.3025], ["Ge", 0.875, 0.875, 0.3025], ["Ge", 0.0, 0.0, 0.2593], ["Ge", 0.25, 0.25, 0.2593], ["Ge", 0.0, 0.5, 0.2593], ["Ge", 0.25, 0.75, 0.2593], ["Ge", 0.5, 0.0, 0.2593], ["Ge", 0.75, 0.25, 0.2593], ["Ge", 0.5, 0.5, 0.2593], ["Ge", 0.75, 0.75, 0.2593], ["Ge", 0.125, 0.375, 0.2161], ["Ge", 0.375, 0.125, 0.2161], ["Ge", 0.125, 0.875, 0.2161], ["Ge", 0.375, 0.625, 0.2161], ["Ge", 0.625, 0.375, 0.2161], ["Ge", 0.875, 0.125, 0.2161], ["Ge", 0.625, 0.875, 0.2161], ["Ge", 0.875, 0.625, 0.2161], ["Ge", 0.0, 0.25, 0.1729], ["Ge", 0.25, 0.0, 0.1729], ["Ge", 0.0, 0.75, 0.1729], ["Ge", 0.25, 0.5, 0.1729], ["Ge", 0.5, 0.25, 0.1729], ["Ge", 0.75, 0.0, 0.1729], ["Ge", 0.5, 0.75, 0.1729], ["Ge", 0.75, 0.5, 0.1729], ["Ge", 0.125, 0.125, 0.1297], ["Ge", 0.375, 0.375, 0.1297], ["Ge", 0.125, 0.625, 0.1297], ["Ge", 0.375, 0.875, 0.1297], ["Ge", 0.625, 0.125, 0.1297], ["Ge", 0.875, 0.375, 0.1297], ["Ge", 0.625, 0.625, 0.1297], ["Ge", 0.875, 0.875, 0.1297], ["Ge", 0.0021, 0.0003, 0.0861], ["Ge", 0.2496, 0.2557, 0.0862], ["Ge", 0.9992, 0.4955, 0.086], ["Ge", 0.2552, 0.7496, 0.0871], ["Ge", 0.5055, 0.9961, 0.0865], ["Ge", 0.7526, 0.2465, 0.0841], ["Ge", 0.4978, 0.4974, 0.0854], ["Ge", 0.7508, 0.7465, 0.087], ["Ge", 0.1242, 0.3789, 0.0395], ["Ge", 0.3823, 0.1298, 0.0474], ["Ge", 0.1393, 0.8814, 0.0452], ["Ge", 0.3727, 0.6261, 0.0415], ["Ge", 0.6272, 0.3759, 0.0422], ["Ge", 0.8752, 0.1133, 0.0388], ["Ge", 0.6255, 0.8644, 0.0419], ["Ge", 0.871, 0.617, 0.0438], ["Ge", 0.0241, 0.2247, 0.0001], ["Ge", 0.251, 0.025, 0.0029], ["Ge", 0.0134, 0.7441, 0.0111], ["Ge", 0.2158, 0.5409, 0.9977], ["Ge", 0.5003, 0.2479, 0.0012], ["Ge", 0.7857, 0.9452, 0.9987], ["Ge", 0.5089, 0.7321, 0.9965], ["Ge", 0.7223, 0.5236, 0.9985], ["O", 0.6165, 0.1606, 0.4502], ["P", 0.4162, 0.1418, 0.5919], ["P", 0.8874, 0.7123, 0.7017], ["La", 0.0632, 0.2636, 0.8058], ["O", 0.5582, 0.7661, 0.6848], ["O", 0.2253, 0.8339, 0.8315], ["O", 0.7742, 0.1278, 0.8291], ["O", 0.0077, 0.1663, 0.7347], ["La", 0.4351, 0.3615, 0.8142], ["La", 0.9152, 0.6197, 0.5789], ["O", 0.1432, 0.7988, 0.6744], ["O", 0.8923, 0.7526, 0.5211], ["O", 0.8894, 0.6874, 0.889], ["O", 0.5894, 0.6736, 0.5385], ["O", 0.1343, 0.1214, 0.9841], ["La", 0.6661, 0.5868, 0.6626], ["O", 0.0405, 0.4975, 0.812], ["O", 0.911, 0.4637, 0.4583], ["O", 0.966, 0.0893, 0.9206], ["O", 0.4665, 0.8761, 0.7405], ["O", 0.3525, 0.7153, 0.711], ["O", 0.7341, 0.9551, 0.9492], ["O", 0.3856, 0.8995, 0.6685], ["O", 0.6791, 0.693, 0.8692], ["O", 0.8508, 0.3049, 0.7965], ["O", 0.2933, 0.2417, 0.485], ["P", 0.94, 0.2203, 0.912], ["O", 0.0423, 0.2735, 0.6701], ["O", 0.6477, 0.3111, 0.8244], ["La", 0.2643, 0.7402, 0.9003], ["O", 0.5517, 0.175, 0.9586], ["O", 0.48, 0.3267, 0.739], ["La", 0.5295, 0.9872, 0.9284], ["O", 0.4546, 0.5007, 0.6893], ["P", 0.1716, 0.5258, 0.8056], ["O", 0.3224, 0.0459, 0.5874], ["La", 0.6829, 0.8916, 0.7297], ["O", 0.6843, 0.9493, 0.7957], ["O", 0.8414, 0.2906, 0.7016], ["O", 0.764, 0.4592, 0.9536], ["O", 0.3087, 0.0131, 0.7999], ["O", 0.3134, 0.5015, 0.5592], ["O", 0.9106, 0.8429, 0.9846], ["O", 0.0304, 0.055, 0.5621], ["O", 0.4743, 0.1509, 0.816], ["O", 0.6727, 0.0252, 0.6765], ["La", 0.2558, 0.8547, 0.6146], ["P", 0.6839, 0.3551, 0.6054], ["O", 0.9807, 0.642, 0.7249], ["O", 0.9837, 0.2875, 0.9517], ["O", 0.1336, 0.8769, 0.9119], ["P", 0.0147, 0.9737, 0.599], ["O", 0.2942, 0.7262, 0.5548], ["O", 0.0252, 0.2542, 0.8774], ["O", 0.7686, 0.6792, 0.7229], ["O", 0.8773, 0.6769, 0.6573], ["La", 0.172, 0.6066, 0.6901], ["O", 0.1212, 0.103, 0.4568], ["La", 0.4023, 0.4238, 0.6184], ["O", 0.5285, 0.8345, 0.5849], ["O", 0.3891, 0.358, 0.9852], ["O", 0.4476, 0.7929, 0.9525], ["O", 0.8383, 0.6866, 0.8129], ["P", 0.3481, 0.383, 0.9401], ["P", 0.5886, 0.7107, 0.5829], ["O", 0.1194, 0.619, 0.4499], ["P", 0.2419, 0.6094, 0.5717], ["P", 0.8962, 0.3804, 0.4963], ["La", 0.5031, 0.2695, 0.5107], ["La", 0.6953, 0.9976, 0.602], ["La", 0.9256, 0.8824, 0.91], ["O", 0.7487, 0.8375, 0.4704], ["O", 0.2781, 0.5055, 0.9471], ["O", 0.8941, 0.9857, 0.6196], ["La", 0.6397, 0.217, 0.6909], ["O", 0.1129, 0.3156, 0.6001], ["O", 0.3212, 0.0084, 0.956], ["O", 0.1093, 0.0131, 0.6315], ["O", 0.3094, 0.7811, 0.4669], ["O", 0.8679, 0.4542, 0.5325], ["O", 0.836, 0.9322, 0.8508], ["La", 0.852, 0.5166, 0.7721], ["O", 0.4447, 0.1879, 0.6344], ["O", 0.454, 0.4032, 0.913], ["O", 0.4797, 0.9949, 0.4818], ["O", 0.2572, 0.6235, 0.6194], ["O", 0.5292, 0.1063, 0.5685], ["O", 0.2736, 0.1996, 0.8397], ["La", 0.186, 0.0951, 0.907], ["La", 0.3671, 0.7269, 0.7843], ["P", 0.5034, 0.4584, 0.7301], ["O", 0.7832, 0.3036, 0.4825], ["O", 0.6059, 0.6486, 0.4484], ["O", 0.0307, 0.485, 0.6433], ["P", 0.5602, 0.6611, 0.8451], ["O", 0.7973, 0.5101, 0.8532], ["O", 0.1438, 0.9148, 0.7662], ["P", 0.8103, 0.6444, 0.8555], ["O", 0.3633, 0.2513, 0.5677], ["O", 0.2359, 0.5874, 0.841], ["O", 0.0134, 0.3838, 0.738], ["O", 0.7828, 0.9454, 0.5347], ["P", 0.7266, 0.9946, 0.8361], ["O", 0.5439, 0.5278, 0.8497], ["O", 0.6904, 0.1857, 0.7611], ["O", 0.7712, 0.4579, 0.6079], ["O", 0.4444, 0.5234, 0.7662], ["O", 0.8133, 0.2476, 0.904], ["O", 0.4563, 0.7286, 0.8638], ["O", 0.8959, 0.8469, 0.7082], ["O", 0.5241, 0.6181, 0.6097], ["P", 0.1843, 0.944, 0.8087], ["O", 0.4933, 0.4317, 0.4725], ["P", 0.9702, 0.2799, 0.7119], ["O", 0.6308, 0.0001, 0.868], ["P", 0.1023, 0.3726, 0.6414], ["O", 0.108, 0.0277, 0.8331], ["La", 0.0659, 0.9628, 0.699], ["O", 0.1962, 0.5997, 0.7672], ["O", 0.6037, 0.3833, 0.6442], ["O", 0.6393, 0.4761, 0.7296], ["P", 0.8445, 0.8661, 0.5045], ["O", 0.5982, 0.362, 0.5692], ["O", 0.0451, 0.8455, 0.5889], ["O", 0.3736, 0.0301, 0.8731], ["O", 0.617, 0.6285, 0.9805], ["O", 0.1168, 0.656, 0.9793], ["La", 0.6713, 0.3967, 0.8981], ["La", 0.1505, 0.2056, 0.5415], ["O", 0.2271, 0.4002, 0.8], ["P", 0.3641, 0.0996, 0.8331], ["O", 0.002, 0.3002, 0.5004], ["La", 0.4541, 0.8085, 0.5106], ["O", 0.5722, 0.7, 0.8012], ["O", 0.112, 0.5972, 0.5615], ["O", 0.729, 0.2302, 0.6134], ["O", 0.2238, 0.3969, 0.6605], ["P", 0.4378, 0.8155, 0.699], ["O", 0.9454, 0.9361, 0.4806], ["P", 0.7352, 0.234, 0.8008], ["O", 0.2649, 0.2898, 0.9255], ["O", 0.7134, 0.7244, 0.6014]]}, "definitions": "The barrier for holes is the channel's valence edge less the insulator's, and that for electrons is the insulator's conduction edge less the channel's. By our own rule, the glass's valence edge passes over one filled level for every 20 anions, which in oxides usually puts it 0.2 to 0.7 eV under the highest, and with nitrogen can put it further. Its conduction edge passes over up to as many empty levels that are spread over fewer than ten atoms.", "run_times": ["r²SCAN and HSE06 on the channel's crystal in our DFT code (8 atoms): 44 s on 16 vCPUs (Intel Xeon).", "melt, quench and vibrations of the glass with PET-MAD, 6 runs (102 atoms): 2,076 to 2,611 s each on 4 vCPUs (AMD EPYC).", "r²SCAN relaxation of the glass in our DFT code, 6 runs (102 atoms): 250 to 768 s each on 16 vCPUs (AMD EPYC, Intel Xeon).", "levels of the glass in our DFT code, once with HSE06 and twice with dielectric-dependent PBE0, 6 runs (102 atoms): 249 to 305 s each on 16 vCPUs (AMD EPYC).", "melt and quench of the insulator on the channel with PET-MAD, 10 runs (230 atoms): 786 to 1,246 s each on 16 vCPUs (AMD EPYC, Intel Xeon).", "r²SCAN relaxation of the stack in our DFT code, 10 runs (230 atoms): 304 to 560 s each on 16 vCPUs (AMD EPYC, Intel Xeon)."]}